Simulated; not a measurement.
{"material": "amorphous Si₆₇H₂₃N₁₀ at 2.330 g/cm³", "family": "covalent amorphous films", "design": {"base": "Si", "second": "N", "second_percent": 10, "third": "H", "third_percent": 23, "fourth": null, "fourth_percent": 0, "packing": 101}, "nominal_atomic_percent": {"H": 23.0, "N": 10.0, "Si": 67.0}, "method": "One cell of this glass, which learned potentials quenched from the melt and DFT then relaxed. One cell's values scatter about the glass's. Springs hindered gas molecules from forming while it was hot, and where there is Si they also hinder any O from bonding to C or H. The density is an input. So fast a quench leaves far more dangling bonds than a real film has, and the composition may really crystallise or unmix. VASP then calculated the cells in r²SCAN+rVV10 at one k-point, without spin. A learned potential proposes how the ions follow a strain or a field, and directions in which it slides are pinned. That can leave one cell's modulus a fifth too high. The moduli are Voigt's averages, an upper bound. Neighbours are counted within 0.4 Å of the sum of their covalent radii but not across four-membered rings, and their means are over the atoms other than hydrogen. The mean bond length averages each kind of bond's median, and leaves out bonds to hydrogen. The formation energy is from the elements' crystals and molecules, with no correction. The electrons' responses are plain r²SCAN's. The spectrum is of independent electrons on a finer mesh, with the empty bands raised by HSE06's shift. The index is at 633 nm, from ε∞ in a finite field, with that spectrum's dispersion.", "check_against_measurements": {"summary": "Against measurements on deposited films, at their measured densities, this method's mean error, and its root-mean-square error in a change, were: Young's modulus 15% high and 31% (9 cases, and 4 with no value); index 31% high and 76% (10 cases, and 7 with no value); dielectric constant κ 4% low and 23% (13 cases, and 1 with no value). Over amorphous materials of all sorts, they were 1% high and 2% for 50 bond lengths, and 1% high and 13% for 53 coordination numbers. The index did no better than predicting no change. No formation energy or thermal conductivity was compared.", "properties": {"Young's modulus": {"bar": "missed, with an error in a change of 31%, against a bar of 22% and 143% for predicting no change", "least_change_taken_as_resolved": "37%"}, "dielectric constant κ": {"bar": "missed, with an error in a change of 23%, against a bar of 15% and 40% for predicting no change", "least_change_taken_as_resolved": "27%"}, "mean bond length": {"bar": "missed, with an error in a change of 2.7% among films, against a bar of 2% and 22% for predicting no change", "least_change_taken_as_resolved": "4%"}, "mean coordination number": {"bar": "missed, with an error in a change of 13% (15% among films), against a bar of 10% and 69% for predicting no change", "least_change_taken_as_resolved": "17%"}}, "failed": {"refractive index": "an error in a change of 76%, against a bar of 3.5% and 18% for predicting no change"}}, "atoms_in_the_cell": {"H": 26, "N": 12, "Si": 78}, "density_g_per_cm3": 2.33, "youngs_modulus_gpa": 106.217, "mean_coordination": 3.867, "mean_bond_length_angstrom": 2.215, "formation_energy_ev_per_atom": 0.04, "pressure_gpa": 2.96, "bulk_modulus_gpa": 72.685, "shear_modulus_gpa": 42.269, "hse06_gap_between_levels_at_gamma_ev": 0.28, "failures": ["It gave no response to a field. Its gap in r²SCAN is under 0.25 eV, which is too narrow for a finite field."], "structure_from_the_learned_potential": {"cubic_cell_side_angstrom": 11.934, "positions_angstrom": {"H": [[4.355, 2.156, 7.49], [4.213, 5.256, 1.351], [7.463, 3.455, 11.124], [3.097, 6.726, 3.408], [2.573, 11.589, 10.61], [2.997, 6.776, 0.046], [3.689, 5.936, 5.556], [1.442, 5.169, 3.865], [0.254, 5.845, 2.282], [7.224, 8.142, 0.687], [7.483, 3.115, 6.376], [11.052, 4.772, 7.529], [6.88, 2.644, 4.336], [2.266, 4.891, 6.87], [2.534, 1.423, 5.698], [10.335, 2.948, 6.972], [0.882, 5.039, 8.84], [9.602, 2.771, 11.14], [2.215, 4.766, 0.105], [4.685, 3.691, 3.006], [5.967, 1.601, 6.389], [8.822, 4.843, 7.101], [10.003, 6.704, 6.843], [4.364, 1.873, 4.499], [0.333, 1.507, 10.675], [7.431, 6.427, 8.074]], "N": [[6.831, 5.136, 1.39], [1.022, 1.904, 10.048], [5.441, 3.044, 9.771], [3.469, 2.166, 11.528], [2.237, 0.403, 8.076], [5.402, 7.396, 2.401], [2.857, 3.523, 9.081], [1.581, 4.151, 11.542], [11.472, 3.263, 1.327], [11.237, 0.818, 8.262], [0.851, 2.803, 7.294], [4.809, 4.678, 7.521]], "Si": [[11.839, 4.299, 11.881], [10.863, 7.312, 9.66], [8.274, 4.271, 5.851], [2.59, 0.108, 6.385], [6.119, 0.316, 7.114], [0.575, 6.781, 4.124], [7.441, 1.294, 4.047], [8.94, 6.915, 2.51], [5.077, 2.825, 11.449], [0.91, 2.451, 2.091], [1.002, 7.227, 6.418], [5.359, 4.922, 0.462], [1.423, 10.543, 3.334], [11.91, 6.417, 0.914], [9.917, 10.003, 0.149], [11.914, 8.781, 3.098], [9.142, 0.305, 5.333], [5.374, 11.584, 9.188], [1.44, 11.343, 0.691], [5.261, 6.398, 10.518], [1.676, 4.14, 7.984], [8.597, 5.19, 1.019], [6.744, 5.839, 5.017], [2.753, 9.003, 9.097], [7.941, 1.844, 8.417], [0.194, 2.854, 5.632], [10.334, 8.62, 4.842], [4.732, 0.285, 1.829], [0.787, 10.927, 5.59], [10.106, 9.16, 8.375], [11.192, 6.24, 7.619], [11.373, 0.761, 4.916], [2.745, 9.41, 1.7], [7.102, 3.595, 9.669], [10.254, 6.297, 4.302], [11.928, 0.342, 2.55], [9.88, 3.415, 2.091], [2.262, 2.934, 10.571], [8.476, 1.505, 1.972], [7.945, 10.082, 10.83], [7.3, 5.914, 9.464], [10.314, 3.705, 10.206], [9.27, 5.79, 10.667], [6.766, 8.18, 5.505], [11.902, 10.54, 10.981], [3.059, 11.309, 9.213], [4.002, 3.288, 4.266], [6.683, 6.266, 2.73], [6.268, 11.564, 11.355], [0.902, 1.434, 8.39], [10.473, 8.157, 1.383], [4.757, 4.909, 5.784], [4.576, 11.011, 5.807], [1.832, 7.652, 0.378], [6.254, 8.751, 1.659], [8.535, 0.046, 9.656], [4.718, 10.05, 0.514], [6.392, 9.416, 9.179], [9.16, 10.41, 3.889], [4.413, 3.265, 8.44], [6.465, 1.451, 0.758], [1.701, 3.578, 4.0], [10.663, 11.384, 9.179], [7.907, 9.058, 7.405], [0.871, 8.471, 10.369], [10.171, 2.255, 8.27], [9.795, 11.508, 1.919], [11.676, 9.161, 6.624], [3.973, 7.933, 3.265], [5.702, 11.632, 3.868], [4.387, 6.111, 8.41], [4.621, 8.618, 10.468], [8.22, 11.38, 7.283], [4.475, 8.691, 5.545], [3.155, 7.688, 7.238], [10.165, 3.963, 4.535], [7.027, 9.68, 3.64], [2.764, 1.35, 0.989]]}}, "structure_relaxed_by_dft": {"cubic_cell_side_angstrom": 11.934, "positions_angstrom": {"H": [[4.39, 2.209, 7.445], [4.189, 5.197, 1.395], [7.499, 3.475, 11.158], [3.158, 6.624, 3.397], [2.619, 11.63, 10.587], [2.974, 6.735, 0.019], [3.681, 5.936, 5.577], [1.497, 5.102, 3.864], [0.172, 5.814, 2.282], [7.214, 8.263, 0.649], [7.433, 3.222, 6.42], [11.084, 4.728, 7.552], [6.946, 2.647, 4.353], [2.288, 4.918, 6.872], [2.502, 1.324, 5.604], [10.383, 2.982, 6.966], [0.888, 5.029, 8.867], [9.626, 2.641, 11.127], [2.208, 4.783, 0.082], [4.699, 3.643, 3.036], [5.875, 1.584, 6.187], [8.83, 4.967, 7.076], [10.052, 6.679, 6.837], [4.376, 1.875, 4.599], [0.376, 1.473, 10.655], [7.411, 6.41, 8.124]], "N": [[6.811, 5.166, 1.352], [1.036, 1.912, 10.022], [5.456, 3.039, 9.793], [3.477, 2.154, 11.535], [2.271, 0.43, 8.054], [5.389, 7.428, 2.369], [2.883, 3.537, 9.086], [1.58, 4.134, 11.548], [11.465, 3.257, 1.329], [11.257, 0.829, 8.199], [0.899, 2.814, 7.268], [4.838, 4.717, 7.545]], "Si": [[11.836, 4.285, 11.872], [10.869, 7.28, 9.666], [8.272, 4.327, 5.858], [2.601, 0.05, 6.371], [6.231, 0.516, 7.164], [0.446, 7.013, 4.208], [7.456, 1.273, 4.074], [8.911, 6.928, 2.477], [5.085, 2.81, 11.472], [0.908, 2.433, 2.09], [1.007, 7.253, 6.487], [5.318, 4.921, 0.461], [1.459, 10.589, 3.406], [11.915, 6.406, 0.922], [9.906, 10.024, 0.112], [11.835, 8.94, 3.077], [9.155, 0.249, 5.342], [5.403, 11.578, 9.139], [1.439, 11.302, 0.639], [5.256, 6.41, 10.555], [1.701, 4.157, 7.986], [8.575, 5.177, 0.995], [6.717, 5.844, 4.976], [2.758, 9.023, 9.115], [7.906, 1.942, 8.375], [0.209, 2.821, 5.621], [10.313, 8.563, 4.935], [4.714, 0.245, 1.883], [0.773, 10.842, 5.668], [10.0, 9.143, 8.485], [11.218, 6.196, 7.634], [11.393, 0.699, 4.975], [2.685, 9.4, 1.701], [7.11, 3.621, 9.707], [10.205, 6.268, 4.264], [11.931, 0.361, 2.621], [9.867, 3.412, 2.084], [2.277, 2.931, 10.568], [8.457, 1.491, 1.975], [7.995, 10.112, 10.711], [7.302, 5.924, 9.528], [10.33, 3.612, 10.216], [9.306, 5.718, 10.657], [6.725, 8.159, 5.473], [11.877, 10.552, 10.922], [3.089, 11.331, 9.187], [4.011, 3.281, 4.311], [6.654, 6.278, 2.703], [6.286, 11.541, 11.302], [0.924, 1.443, 8.365], [10.462, 8.169, 1.351], [4.759, 4.924, 5.804], [4.639, 11.0, 5.907], [1.832, 7.636, 0.374], [6.241, 8.806, 1.655], [8.519, 0.06, 9.509], [4.702, 10.118, 0.543], [6.35, 9.393, 9.146], [9.226, 10.379, 3.858], [4.445, 3.281, 8.449], [6.446, 1.398, 0.769], [1.708, 3.584, 3.997], [10.66, 11.404, 9.131], [7.848, 8.962, 7.399], [0.869, 8.461, 10.371], [10.172, 2.255, 8.243], [9.828, 11.52, 1.896], [11.62, 9.148, 6.761], [3.929, 7.902, 3.24], [5.703, 11.629, 3.936], [4.4, 6.156, 8.429], [4.622, 8.63, 10.499], [8.175, 11.269, 7.242], [4.432, 8.707, 5.498], [3.177, 7.733, 7.242], [10.159, 3.925, 4.54], [7.058, 9.685, 3.643], [2.753, 1.336, 0.983]]}}, "run_times": ["melt and quenches on learned NEPs in LAMMPS, and an anneal on PET-MAD-S 1.6, 6 runs (116 to 121 atoms): 4,303 to 4,637 s each on 4 vCPUs (AMD EPYC).", "r²SCAN+rVV10 relaxation in VASP, 6 runs (116 to 121 atoms): 503 to 1,344 s each on 16 vCPUs (AMD EPYC).", "r²SCAN response to a field in VASP, with no result, 2 runs: 96 to 103 s each on 16 vCPUs (AMD EPYC, Intel Xeon).", "r²SCAN+rVV10 elastic constants in VASP, 6 runs (116 to 121 atoms): 843 to 1,782 s each on 16 vCPUs (AMD EPYC, Intel Xeon).", "HSE06 levels in VASP, 4 runs (116 to 121 atoms): 89 to 127 s each on 16 vCPUs (AMD EPYC).", "r²SCAN optical spectrum in VASP, 4 runs (116 to 121 atoms): 539 to 863 s each on 16 vCPUs (AMD EPYC).", "r²SCAN response to a field in VASP, 2 runs (121 atoms): 820 to 2,437 s each on 16 vCPUs (Intel Xeon).", "r²SCAN+rVV10 force constants in VASP, 2 runs (121 atoms): 542 to 817 s each on 16 vCPUs (AMD EPYC, Intel Xeon)."]}